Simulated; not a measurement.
{"formula": "CaZr4O9", "space_group": "C2/m", "property": "electronic permittivity and Born charges", "method": {"name": "HSE06 perturbation theory, with the ions held, on the structure from r²SCAN", "program": "dft", "known_error": "In our tests of HSE06 on 19 crystals without moments, the electronic permittivity was typically 2% from the measured one, and at worst 35% too low."}, "notes": ["The indices and the reflectance, at normal incidence, hold well below the gap and above the vibrations, and the polarisability is by Clausius and Mossotti's relation. A single permittivity is a mean over directions, and the single index and the reflectance follow from the mean electronic permittivity. The principal indices are listed lowest first, and the birefringence is their spread.", "Tensors have x along a and y in the plane of a and b, and a Born tensor is that of the atom at its site's listed position, with a row for each direction of the field. An element's sites are numbered in the structure's order.", "The remaining notes are on the crystal's structure and ground state.", "The gap in r²SCAN is typically 20 to 30% too narrow, by our tests."], "caution": "Some of these results are doubtful; see the notes after them.", "structure": {"cell": {"a": 32.681, "b": 3.473, "c": 6.134, "beta": 92.28}, "sites": [["Ca", "2a", 0, 0, 0], ["Ca", "2d", 0, 0.5, 0.5], ["Zr", "4i", 0.0873, 0, 0.6688], ["Zr", "4i", 0.1919, 0, 0.3962], ["Zr", "4i", 0.2934, 0, 0.1161], ["Zr", "4i", 0.3951, 0, 0.8257], ["O", "4i", 0.0263, 0, 0.6928], ["O", "4i", 0.0727, 0, 0.0606], ["O", "4i", 0.1286, 0, 0.3949], ["O", "4i", 0.182, 0, 0.7578], ["O", "4i", 0.2301, 0, 0.1196], ["O", "4i", 0.2842, 0, 0.4764], ["O", "4i", 0.3314, 0, 0.8397], ["O", "4i", 0.39, 0, 0.1828], ["O", "4i", 0.4318, 0, 0.5612]], "relaxed_in": "r²SCAN", "starting_structure": "a calculated one from the Alexandria database"}, "values": {"electronic_permittivity": 4.23, "refractive_index": 2.06, "principal_refractive_indices": [2.003, 2.058, 2.105], "birefringence": 0.102, "reflectance_below_the_gap": 0.119, "electronic_polarisability_Å3_per_formula_unit": 21.5, "electronic_permittivity_tensor": [[4.07, 0, -0.1], [0, 4.43, 0], [-0.1, 0, 4.17]], "born_charges_e": [{"site": "Ca1", "mean": 2.78, "tensor": [[3.68, 0, -0.81], [0, 1.79, 0], [-0.25, 0, 2.87]]}, {"site": "Ca2", "mean": 2.54, "tensor": [[3.33, 0, 0.51], [0, 2.51, 0], [0.21, 0, 1.77]]}, {"site": "Zr1", "mean": 5.09, "tensor": [[4.64, 0, -0.46], [0, 5.69, 0], [-0.13, 0, 4.95]]}, {"site": "Zr2", "mean": 5.05, "tensor": [[4.55, 0, -0.11], [0, 5.67, 0], [-0.09, 0, 4.94]]}, {"site": "Zr3", "mean": 5.04, "tensor": [[4.46, 0, -0.17], [0, 5.63, 0], [-0.22, 0, 5.03]]}, {"site": "Zr4", "mean": 4.9, "tensor": [[4.26, 0, -0.03], [0, 5.21, 0], [-0.51, 0, 5.23]]}, {"site": "O1", "mean": -2.51, "tensor": [[-3.62, 0, 0.3], [0, -1.85, 0], [0.22, 0, -2.05]]}, {"site": "O2", "mean": -2.48, "tensor": [[-2.02, 0, -0.41], [0, -3.16, 0], [-0.3, 0, -2.24]]}, {"site": "O3", "mean": -2.49, "tensor": [[-3.08, 0, 0.28], [0, -2.16, 0], [0.27, 0, -2.23]]}, {"site": "O4", "mean": -2.52, "tensor": [[-1.47, 0, -0.3], [0, -3.59, 0], [-0.25, 0, -2.5]]}, {"site": "O5", "mean": -2.52, "tensor": [[-3.03, 0, 0.43], [0, -2.05, 0], [0.44, 0, -2.47]]}, {"site": "O6", "mean": -2.54, "tensor": [[-1.48, 0, -0.3], [0, -3.61, 0], [-0.26, 0, -2.52]]}, {"site": "O7", "mean": -2.53, "tensor": [[-3.02, 0, 0.5], [0, -2.07, 0], [0.56, 0, -2.5]]}, {"site": "O8", "mean": -2.61, "tensor": [[-1.41, 0, -0.29], [0, -3.44, 0], [-0.34, 0, -2.97]]}, {"site": "O9", "mean": -2.56, "tensor": [[-2.27, 0, 0.71], [0, -2.41, 0], [0.64, 0, -2.99]]}]}, "ground_state": {"method": "r²SCAN", "program": "dft", "energy_above_hull_meV_per_atom": 102, "magnetic_order": "none"}, "notes_on_the_results": {"notes": ["The structure's stability wasn't tested in HSE06. In r²SCAN a vibration at Γ is imaginary, at 113i cm⁻¹.", "The remaining notes are on the crystal's structure and ground state.", "Another structure of this formula, one from the Materials Project in space group C2/c, lies 98 meV per atom below the crystal."]}, "run_times": {"this_property": ["HSE06 single point (28 atoms, 15 k-points): 36 s on 16 vCPUs (Intel Xeon).", "HSE06 DFPT permittivity and Born charges with their ground state (28 atoms, 15 k-points, further k-points of its own for the field's response): 5.0 min on 16 vCPUs (Intel Xeon).", "Together these used 89 vCPU-minutes."]}}